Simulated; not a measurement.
{"formula": "SrRu4P12", "space_group": "Im-3", "property": "relaxed structure and formation energy", "method": {"name": "r²SCAN", "program": "dft", "known_error": "On compounds other than oxides and halides in our tests, it missed measured formation enthalpies by 0.06 eV per atom and volumes by 1.6% on average. Its competing phases and elements may have used one too. Put on one zero, their energies agreed within 0.13 meV per atom in nine of ten, but about one magnetic run in fifty ended in another state."}, "notes": ["A learned potential took the relaxation's first steps, and DFT finished it. No distortion of lower symmetry was looked for, except any that an order of spins or orbitals brings, so the crystal may be unstable against one.", "The hull is built from a list of measured and predicted phases of these elements, in the same method. Most of those were relaxed by a learned potential and then loosely by DFT, which in a few left the potential's cell as it was.", "In our tests the cohesive energies of 22 transition metals missed by 0.4 eV per atom on average, and a compound carries its elements' errors in proportion.", "The states at the Fermi level are averaged over about 0.1 eV.", "The formation energy is relative to fcc Sr (ferromagnetic in r²SCAN, unlike the real metal; the moments lower that metal by about 8 meV per Sr atom), hcp Ru and black P (measured enthalpies usually start from red P or else from white P, which lies higher).", "Our list of phases has no other structure of this formula, so none was compared."], "values": {"formation_energy_eV_per_atom": -0.685, "energy_above_hull_meV_per_atom": 15, "cohesive_energy_eV_per_atom": 4.66, "band_gap_eV": 0.0, "states_at_fermi_level_per_eV_per_atom": 0.21, "unenhanced_sommerfeld_coefficient_mJ_per_K2_per_mol_of_atoms": 0.49, "density_g_per_cm3": 5.42, "volume_Å3_per_atom": 15.55, "magnetic_order": "none", "dimensions_of_bonding": 3, "is_polar": false, "nearest_neighbours_Å": {"P–P": 2.27, "Ru–P": 2.37, "Sr–P": 3.13}, "neighbours": {"Sr": "12 P at 3.13 Å", "Ru": "6 P at 2.37 Å [RuP₆ octahedron, angles 82 to 98°]", "P": "2 P at 2.27 and 2.32 Å, 2 Ru at 2.37 Å and 1 Sr at 3.13 Å"}, "shortest_distances_of_other_pairs_Å": {"Sr–Ru": 3.5}, "lowest_mixture_of_other_formulas": [{"formula": "RuP3", "space_group": "P-1", "share_of_atoms": 0.627, "formation_energy_eV_per_atom": -0.606, "structure_is_from": "the Materials Project"}, {"formula": "RuP2", "space_group": "Pnnm", "share_of_atoms": 0.235, "formation_energy_eV_per_atom": -0.69, "structure_is_from": "the Materials Project"}, {"formula": "Sr3P4", "space_group": "Fdd2", "share_of_atoms": 0.137, "formation_energy_eV_per_atom": -1.147, "structure_is_from": "the Materials Project"}], "energy_above_that_mixture_meV_per_atom": 15}, "structure": {"cell": {"a": 8.087}, "sites": [["Sr", "2a", 0, 0, 0], ["Ru", "8c", 0.25, 0.25, 0.25], ["P", "24g", 0, 0.1435, 0.3598]], "relaxed_in": "r²SCAN", "before_relaxation": {"source": "a guess, made by putting other elements into another crystal's structure, and relaxing or resizing it with learned potentials", "space_group": "Im-3", "cell": {"a": 8.11}, "sites": [["Sr", "2a", 0, 0, 0], ["Ru", "8c", 0.25, 0.25, 0.25], ["P", "24g", 0, 0.1427, 0.359]]}}, "notes_on_the_results": {"notes": ["Through its 12 P, Sr shares faces with 8 Ru. Through its 6 P, Ru shares faces with 2 Sr, and corners with 6 Ru (Ru–P–Ru 117°).", "The relaxed crystal is itself among the listed phases, one built by analogy with a form of SrRu₄Sb₁₂.", "No moments survive from a start with parallel spins."]}, "run_times": {"relaxation_and_ground_state": ["The learned potential PET-MAD, first guess at the structure, which DFT may not use (17 atoms): 13 s on 4 vCPUs (AMD EPYC).", "r²SCAN single point, 4 runs (17 atoms): from 7 s (5×5×5 k-mesh, light settings) to 20 s (7×7×7 k-mesh) on 4 vCPUs (AMD EPYC), summing to 52 s.", "r²SCAN relaxation (17 atoms, 6×6×6 k-mesh, 5 steps): 8 s on 16 vCPUs (AMD EPYC).", "r²SCAN single point with band energies (17 atoms, 6×6×6 k-mesh, bands at 57 k-points): 9 s on 16 vCPUs (AMD EPYC).", "Together these used 8.9 vCPU-minutes."]}}